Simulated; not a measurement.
{"formula": "CaCu9Cd2", "space_group": "P4/mbm", "property": "relaxed structure and formation energy", "method": {"name": "r²SCAN", "program": "dft", "known_error": "On alloys and other crystals with few anions or none in our tests, it missed measured formation enthalpies by 0.05 eV per atom and volumes by 1.5% on average. Its competing phases and elements may have used any of our builds. Put on one zero, their energies agreed within 0.13 meV per atom in nine of ten, but about one magnetic run in fifty ended in another state."}, "notes": ["A learned potential took the relaxation's first steps, and DFT finished it. No distortion of lower symmetry was looked for, except any that an order of spins or orbitals brings, so the crystal may be unstable against one.", "The hull is built from a list of measured and predicted phases of these elements, in the same method. Most of those were relaxed by a learned potential and then loosely by DFT, which in a few left the potential's cell as it was.", "In our tests the cohesive energies of 22 transition metals missed by 0.4 eV per atom on average, and a compound carries its elements' errors in proportion.", "The states at the Fermi level are averaged over about 0.1 eV.", "A label such as Cu1 counts that element's sites, in the structure's order.", "The formation energy is relative to fcc Ca, fcc Cu and hcp Cd.", "Our list of phases has no other structure of this formula, so none was compared."], "structure": {"cell": {"a": 8.316, "c": 5.009}, "sites": [["Ca", "2a", 0, 0, 0], ["Cu", "2c", 0, 0.5, 0.5], ["Cu", "8j", 0.0643, 0.2067, 0.5], ["Cu", "8k", 0.1778, 0.6778, 0.2476], ["Cd", "4g", 0.378, 0.878, 0]], "relaxed_in": "r²SCAN", "before_relaxation": {"source": "a calculated one from the Materials Project", "space_group": "P4/mbm", "cell": {"a": 8.346, "c": 5.104}, "sites": [["Ca", "2a", 0, 0, 0], ["Cu", "2c", 0, 0.5, 0.5], ["Cu", "8j", 0.0635, 0.2057, 0.5], ["Cu", "8k", 0.1779, 0.6779, 0.2473], ["Cd", "4g", 0.3771, 0.8771, 0]]}}, "values": {"formation_energy_eV_per_atom": -0.076, "energy_above_hull_meV_per_atom": 17, "cohesive_energy_eV_per_atom": 3.35, "band_gap_eV": 0.0, "states_at_fermi_level_per_eV_per_atom": 0.37, "unenhanced_sommerfeld_coefficient_mJ_per_K2_per_mol_of_atoms": 0.86, "density_g_per_cm3": 8.02, "volume_Å3_per_atom": 14.43, "magnetic_order": "none", "dimensions_of_bonding": 3, "is_polar": false, "nearest_neighbours_Å": {"Cu–Cu": 2.44, "Cu–Cd": 2.66, "Ca–Cu": 3.08}, "neighbours": {"Ca": "16 Cu (8 at 3.08 and 8 at 3.30 Å) and 4 Cd at 3.30 Å", "Cu1": "8 Cu (4 at 2.44 and 4 at 2.50 Å) and 4 Cd at 2.89 Å [icosahedron]", "Cu2": "8 Cu at 2.50 to 2.69 Å, 2 Cd at 2.92 Å and 2 Ca at 3.08 Å [distorted icosahedron]", "Cu3": "7 Cu at 2.44 to 2.56 Å, 3 Cd (1 at 2.66 and 2 at 2.82 Å) and 2 Ca at 3.30 Å [icosahedron]", "Cd": "12 Cu at 2.66 to 2.92 Å, 1 Cd at 2.87 Å and 2 Ca at 3.30 Å"}, "lowest_mixture_of_other_formulas": [{"formula": "Cu", "share_of_atoms": 0.75}, {"formula": "CaCd2", "space_group": "P6_3/mmc", "share_of_atoms": 0.25, "formation_energy_eV_per_atom": -0.372, "structure_is_from": "the Materials Project"}], "energy_above_that_mixture_meV_per_atom": 17}, "notes_on_the_results": {"notes": ["The relaxed crystal is itself among the listed phases, one from the Materials Project, and the Materials Project or the COD lists a sample in its space group.", "No lower state came from starting with parallel spins."]}, "run_times": {"relaxation_and_ground_state": ["The learned potential PET-MAD, first guess at the structure, which DFT may not use (24 atoms): 14 s on 4 vCPUs (AMD EPYC).", "r²SCAN single point, 3 runs (24 atoms): from 19 s (90 k-points, light settings) to 39 s (90 k-points, spin-polarised, light settings) on 4 vCPUs (Intel Xeon 6975P-C), summing to 83 s.", "r²SCAN single point, 2 runs (24 atoms): 13 s (250 k-points) and 14 s (90 k-points, spin-polarised, light settings) on 16 vCPUs (AMD EPYC).", "r²SCAN relaxation (24 atoms, 128 k-points, 4 steps): 40 s on 4 vCPUs (AMD EPYC 9R45).", "r²SCAN single point with band energies (24 atoms, 128 k-points, bands at 88 k-points): 21 s on 16 vCPUs (AMD EPYC).", "Together these used 22 vCPU-minutes."]}}